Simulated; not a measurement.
{"formula": "GaPSeS3", "space_group": "P1", "property": "point defect", "of": {"defect": "S on Se's site"}, "method": {"name": "DD-RSH-CAM supercell at one k-point, with the atoms held where r²SCAN left them after a search in PBEsol, and corrected for its size", "program": "VASP 6.6.1, with our DFT code for the band gap and the permittivities, and pydefect 0.10.1 for the correction"}, "notes": ["Charges from +2 to −2 were calculated, in a supercell of 48 atoms whose images lie 11.2 Å apart. There, at one mean-value k-point, away from Γ, VASP relaxed 17 defect structures with PBEsol, and then, with r²SCAN, the best at each charge that the defect held. A relaxation stops, often at its first step in the second functional, once it is predicted to gain under 4 meV more in the first or 8 meV in the second, and that gain is counted. One that runs out of steps may have up to 50 meV left. The size correction (after Kumagai and Oba) uses a static permittivity of 7.6 to 9.2 by axis.", "An electron that might trap itself beside it wasn't sought.", "The remaining notes are on the crystal's structure and ground state.", "The gap in r²SCAN is typically 20 to 30% too narrow, by our tests."], "caution": "Some of these results are doubtful; see the notes after them.", "values": {"stable_charges": null, "transition_levels": null}, "structure": {"cell": {"a": 5.611, "b": 5.718, "c": 5.937, "alpha": 117.49, "beta": 118.06, "gamma": 90.1}, "sites": [["Ga", "1a", 0, 0, 0], ["P", "1a", 0.2567, 0.7616, 0.5057], ["Se", "1a", 0.8854, 0.4092, 0.2509], ["S", "1a", 0.1543, 0.0935, 0.7446], ["S", "1a", 0.3552, 0.8577, 0.2605], ["S", "1a", 0.5937, 0.6569, 0.7444]], "relaxed_in": "r²SCAN", "starting_structure": "a calculated one from the Open Quantum Materials Database"}, "ground_state": {"method": "r²SCAN", "program": "our DFT code", "energy_above_hull_meV_per_atom": 3, "magnetic_order": "none"}, "notes_on_the_results": {"notes": ["VASP then ran DD-RSH-CAM on five of the defect's structures and on the perfect cell, with the atoms held. Those are the states that were stable in r²SCAN or might become so, and the hybrid hasn't tested any other charge. The valence-band top is the perfect cell's highest level, moved by r²SCAN's step from its k-point to the true top, and the gap of 3.7 eV is DD-RSH-CAM's by our DFT code. DD-RSH-CAM's share of exact exchange falls from 100% at short range to 18% at long range, which is the inverse of the crystal's electronic permittivity, and is half way between at 0.4 Å.", "Its levels in DD-RSH-CAM aren't settled, since at a charge of +1 a carrier has a wide orbital, which in so small a cell gains up to 0.3 eV too much by exchange with itself.", "Counting from the valence-band top, the study from r²SCAN's energies, in HSE06's gap of 3.1 eV, has (+1/0) at 0.04 eV. That puts (+1/0) 3.09 eV below HSE06's conduction-band bottom. That study's energy at a charge of +1 isn't plain r²SCAN's, whose self-interaction tends to spread a carrier. The trapped hole's energy is taken from its orbital, as calculated in the same structure without that carrier.", "These further numbers aren't settled. By DD-RSH-CAM's own states, at +2, +1, 0, −1 and −2, (+1/0) lies 0.16 eV above the valence-band top, and (0/−2) lies 0.02 eV below the conduction-band bottom. The energy of so spread a hole depends on the cell. At its one k-point, the perfect crystal's highest filled level lies 0.15 eV below the valence-band top, and the hole gains up to 0.32 eV by exchange with itself."], "on_the_method": {"known_error": "This sort of defect wasn't checked systematically, but donors' levels deeper than 0.1 eV were 0.4 eV from measured ones on average, and anion vacancies' 0.2 eV."}}, "run_times": {"this_property": ["Our DFT code, r²SCAN DFPT permittivity and Born charges with their ground state (6 atoms, 120 k-points, further k-points of its own for the field's response): 13 s on 16 vCPUs (AMD EPYC).", "Our DFT code, RPA@r²SCAN dielectric matrix at one q-point with its ground state (6 atoms, 4 k-points, 1,285 empty bands, 150 eV screening cutoff): 20 s on 16 vCPUs (Intel Xeon).", "Our DFT code, DD-RSH-CAM single point (6 atoms, 4×4×4 k-mesh): 51 s on 16 vCPUs (Intel Xeon).", "Our DFT code, DD-RSH-CAM's screened stand-in single point with band energies (6 atoms, 4×4×4 k-mesh, bands at 2 k-points): 59 s on 16 vCPUs (Intel Xeon).", "Our DFT code, r²SCAN single point (6 atoms, 4×4×4 k-mesh): 14 s on 4 vCPUs (Intel Xeon).", "Our DFT code, HSE06 single point with band energies (6 atoms, 4×4×4 k-mesh, bands at 2 k-points): 35 s on 16 vCPUs (AMD EPYC).", "Our DFT code, r²SCAN single point with band energies (6 atoms, 5×5×5 k-mesh, bands at 4 k-points): 23 s on 4 vCPUs (Intel Xeon).", "Our DFT code, r²SCAN DFPT Γ-point phonons, permittivity and Born charges with their ground state (6 atoms, 120 k-points, further k-points of its own for the field's response): 30 s on 16 vCPUs (AMD EPYC).", "pydefect, finite-size charge corrections, 27 runs: 2 to 5 s each on 4 vCPUs, summing to 84 s.", "Its runs, timed or not, include those on the perfect crystal, and the semilocal search for the defect's structures."]}}